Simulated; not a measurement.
{"formula": "InAs", "space_group": "F-43m", "property": "point defect", "of": {"defect": "interstitial Ni"}, "method": {"name": "HSE06 supercell at one k-point, with the atoms relaxed from where r²SCAN+rVV10 left them after a search in PBEsol, and corrected for its size, with r²SCAN+rVV10's changes of energy in a larger supercell of 128 atoms", "program": "VASP 6.6.1, with our DFT code for the band gap and the permittivities, and pydefect 0.10.1 for the correction", "known_error": "Twelve levels of V to Ni in five semiconductors, none an oxide or halide, lay 0.2 eV too near the valence band on average and up to 0.75; those tests had no larger supercell and no relaxation in the hybrid. This method failed a later check on impurities in Ge, which was that check's only host with a gap under 1 eV. It missed 9 of 19 measured levels, and we allowed at most a fifth. With each missed one put at a band edge, it was off by 31% of the gap on average, and a guess of mid-gap by 24%. That leaves out 11 more, which it hadn't settled or hadn't been run for."}, "notes": ["Charges from +4 to 0 were calculated, in a supercell of 54 atoms whose images lie 12.9 Å apart. There, at one mean-value k-point, away from Γ, VASP relaxed 26 defect structures with PBEsol, and then, with r²SCAN+rVV10, the best at each charge that the defect held. A relaxation stops, often at its first step in the second functional, once it is predicted to gain under 4 meV more in the first or 8 meV in the second, and that gain is counted. One that runs out of steps may have up to 50 meV left. The size correction (after Kumagai and Oba) uses a static permittivity of 14.9, from our DFT code's perturbation theory with r²SCAN. That functional gives this crystal a direct gap of only 0.15 eV, so the permittivity is a rough one, from a coarse k-mesh that avoids the points of high symmetry.", "Where Ni has a partly filled d or f shell, its levels are less sure, since its starting structures and spins come from semilocal functionals, and a hybrid too can misplace such a shell.", "Only its likeliest places were calculated, so a lower one may have been missed. Only the nearest neighbours are listed, so longer bonds may be left out."], "caution": "Some of these results are doubtful; see the notes after them.", "values": {"host_band_gap_eV": 0.43, "stable_charges": [1, 0], "further_charges_may_be_stable": true, "transition_levels": [{"charges": "+1/0", "above_valence_band_eV": null, "below_conduction_band_eV": null}]}, "structure": {"cell": {"a": 6.082}, "sites": [["In", "4a", 0, 0, 0], ["As", "4c", 0.25, 0.25, 0.25]], "relaxed_in": "r²SCAN+rVV10", "starting_structure": "a measured one from the Crystallography Open Database"}, "ground_state": {"method": "r²SCAN+rVV10", "program": "our DFT code", "energy_above_hull_meV_per_atom": 0, "magnetic_order": "none"}, "notes_on_the_results": {"notes": ["VASP then relaxed the perfect cell and six of the defect's structures in HSE06, on the same lattice but without dispersion forces. The perfect cell's atoms hardly moved. The valence-band top is the perfect cell's highest level, moved by r²SCAN's step from its k-point to the true top, and the gap of 0.4 eV is HSE06's by our DFT code.", "With r²SCAN+rVV10, VASP also relaxed the states that are stable or nearly so in a larger supercell, of 128 atoms whose images lie 17.2 Å apart, and corrected them likewise. That changed their energies by +0.04 eV at +1 and +0.03 eV at 0. HSE06 wasn't run in that cell, and its energies at those charges are given the same changes.", "As the Fermi level rises through the gap, the defect's charge goes from +1 to 0. (+1/0) isn't settled: at a charge of 0, a further electron may well be held like the one before it, but this method can't show by how much. It isn't known whether the defect can turn negative.", "Counting from the valence-band top, the study from r²SCAN+rVV10's energies, in the same gap, has (+1/0) not settled.", "At a charge of +1, with one unpaired electron and 89% of the atoms' spin on one Ni, it has 3 As at 2.45 to 2.51 Å and 3 In at 2.75 to 2.79 Å.", "In HSE06 some of the charge is in a band at a charge of +4 and +3, so those are left out.", "The defect's own relaxation in HSE06 gained 0.06 eV at +2, 0.05 eV at +1 and 0.01 eV at 0.", "These further numbers aren't settled. By HSE06's own states, at +4, +3, +2, +1 and 0, (+1/0) lies 0.58 eV inside the conduction band.", "The functionals r²SCAN+rVV10 and HSE06 agree that this defect can turn positive (a donor level), and that it is stable at a charge of +1 and 0. A level counts here however deep it is, and needn't dope the crystal. Further charges may be stable in each. No level has a value in two of them. These results aren't independent: the hybrid starts from r²SCAN+rVV10's structures and spins and tries no other charge, and r²SCAN+rVV10 takes HSE06's band edges. The defect wasn't calculated in DD-RSH-CAM.", "Across a series of dopants between the atoms in this crystal, r²SCAN+rVV10 and HSE06 only partly agree on the trend of the levels that both give as values. Among 6 dopants, 15 pairs of those levels have the same charges and lie at least 5% of the gap apart in some functional, and both put 11 of these pairs in the same order. That leaves out any level that one of them doesn't settle, on which they may agree less. On whether a dopant can turn positive, negative, both or neither anywhere in the gap, they agree for 11 of the 11 whose stable charges both give. DD-RSH-CAM has too few of those levels to be compared.", "The remaining notes are on the crystal's structure and ground state.", "In r²SCAN+rVV10, a gap as narrow as this crystal's is often half the real one, or less."]}, "run_times": {"this_property": ["Our DFT code, r²SCAN single point, 2 runs (2 atoms): 2 s (6×6×6 k-mesh) and 6 s (9×9×9 k-mesh) on 4 vCPUs (AMD EPYC 9R45).", "Our DFT code, r²SCAN single point with band energies, 4 runs (2 atoms, 7×7×7 k-mesh): from 3 s (bands at 2 k-points) to 5 s (bands at 4 k-points) on 4 vCPUs, summing to 16 s.", "Our DFT code, HSE06 single point with band energies, 2 runs (2 atoms, 7×7×7 k-mesh): 5 s (bands at 1 k-point) and 17 s (bands at 2 k-points) on 16 vCPUs (AMD EPYC).", "Our DFT code, r²SCAN DFPT permittivity and Born charges with their ground state (2 atoms, 5×5×5 k-mesh): 16 s on 4 vCPUs (Intel Xeon Platinum 8488C).", "Our DFT code, r²SCAN DFPT Γ-point phonons with their ground state (2 atoms, 5×5×5 k-mesh): 31 s on 4 vCPUs (Intel Xeon Platinum 8259CL).", "pydefect, finite-size charge corrections, 34 runs: 2 to 4 s each on 4 vCPUs, summing to 99 s.", "Its runs, timed or not, include those on the perfect crystal, and the semilocal search for the defect's structures."]}}